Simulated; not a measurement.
{"material": "amorphous B₀.₅Zr₀.₅O₁.₀₇N₀.₄₆ on 4H-SiC", "family": "amorphous insulators on GaN and silicon carbide", "design": {"channel": "4H-SiC", "host": "Zr", "guest": "B", "share": 0.5, "nitrogen": 0.3}, "what": "one cell of amorphous B₀.₅Zr₀.₅O₁.₀₇N₀.₄₆", "formula": "Zr23B23N21O49", "method": "Quenched from the melt with the learned potential PET-MAD, which also gave the vibrations, and relaxed with its cell in r²SCAN (our DFT code). The gap with vibrations is from one snapshot, so its difference from the gap at rest is noisy. A gap is at Γ. It passes over one filled level for every 20 anions, and up to as many empty ones that are spread over fewer than ten atoms. The optical permittivity is from r²SCAN in VASP.", "check_against_measurements": {"summary": "Barriers for holes were compared with 18 photoemission values from three groups, mostly of simple oxides on GaN. A change of insulator within one group's values was 0.63 eV off, against 1.03 eV for predicting no change, but among the metal oxides alone it was hardly better than predicting no change. Barriers for electrons failed the same check (1.6 eV off, no better than no change), and oxynitrides, the interface's own dipole and the other properties are unchecked.", "properties": {"barrier for holes": {"bar": "missed, with an error in a change of 0.63 eV, where 0.5 was allowed and predicting no change gives 1.03", "least_change_taken_as_resolved": "0.65 eV"}}, "failed": {"barrier for electrons": "an error in a change of 1.63 eV, against a bar of 0.50 and 1.60 for predicting no change"}}, "known_limit": "Against 12 measured cases on GaN and SiC, ten of this method's conduction edges were within about 0.8 eV, as often high as low. MgO's was about 3 eV too low, and that of an oxide of Al and Ti 1.5 eV too high. So a change in the barrier for electrons between insulators was no better than predicting none.", "caveats": ["By our own rule, a cell is partly crystallised if its cations' strongest Bragg peak is over half a perfect crystal's. Glassy ones have 0.15 to 0.4 of it, and some lie between.", "The hybrid's gaps of these glasses can miss those of real films by about 2 eV either way. Silica's is 9.9 eV against a measured 8.9 (Afanas'ev and Stesmans, 2000), and MgO's barriers on GaN are 2.3 eV for holes and 0.1 for electrons, against a measured 1.2 and 2.8 (Supardan and colleagues, 2019)."], "quench_ps": 13.8, "partly_crystallised": false, "density_g_cm3": 3.83, "optical_permittivity_zz": 3.92, "gap_ev": {"r2scan": 3.516, "hse06": 4.386, "dielectric_dependent_pbe0": 5.185, "dielectric_dependent_pbe0_with_vibrations": 4.944}, "cations": {"B": {"anions_around": 2.957, "median_bond_angstrom": 1.41}, "Zr": {"anions_around": 6.304, "median_bond_angstrom": 2.157}}, "largest_force_left_ev_angstrom": 0.058, "structure_from_learned_potential": {"lattice_angstrom": [[11.431, 0.0, 0.0], [0.0, 11.431, 0.0], [0.0, 0.0, 11.431]], "sites_fractional": [["B", 0.8492, 0.4527, 0.6543], ["O", 0.155, 0.6163, 0.6136], ["O", 0.5506, 0.1374, 0.2746], ["O", 0.5267, 0.418, 0.8731], ["N", 0.8203, 0.3377, 0.6948], ["O", 0.3287, 0.7873, 0.2967], ["B", 0.1989, 0.9206, 0.6521], ["B", 0.8819, 0.1167, 0.3628], ["N", 0.7855, 0.8413, 0.9456], ["Zr", 0.8747, 0.0468, 0.1482], ["N", 0.7645, 0.5044, 0.9001], ["O", 0.3379, 0.0327, 0.2155], ["Zr", 0.6287, 0.4566, 0.2613], ["Zr", 0.3573, 0.8995, 0.4801], ["Zr", 0.4457, 0.8822, 0.2014], ["O", 0.4964, 0.9327, 0.3665], ["O", 0.4655, 0.3936, 0.2084], ["Zr", 0.2076, 0.7088, 0.1834], ["O", 0.0862, 0.8009, 0.2937], ["O", 0.9835, 0.0641, 0.3189], ["B", 0.0139, 0.025, 0.6887], ["B", 0.8045, 0.8439, 0.4341], ["N", 0.9343, 0.5342, 0.6927], ["O", 0.7222, 0.0613, 0.0489], ["B", 0.0396, 0.5207, 0.1971], ["B", 0.7108, 0.5992, 0.6111], ["O", 0.9726, 0.3522, 0.9761], ["N", 0.9728, 0.6156, 0.1453], ["O", 0.7922, 0.5214, 0.2294], ["N", 0.0222, 0.3985, 0.1858], ["O", 0.3347, 0.7947, 0.0767], ["N", 0.9077, 0.8174, 0.3932], ["O", 0.1285, 0.5386, 0.912], ["O", 0.1366, 0.5542, 0.2705], ["Zr", 0.5179, 0.1177, 0.7079], ["Zr", 0.5986, 0.7952, 0.6184], ["O", 0.7638, 0.494, 0.5699], ["N", 0.7854, 0.6916, 0.659], ["O", 0.6676, 0.3401, 0.3766], ["B", 0.2365, 0.5313, 0.6301], ["B", 0.1107, 0.7245, 0.6083], ["O", 0.3485, 0.5509, 0.6631], ["Zr", 0.4476, 0.5725, 0.4895], ["N", 0.5908, 0.6138, 0.6084], ["N", 0.2209, 0.0019, 0.3963], ["N", 0.1309, 0.8021, 0.0431], ["Zr", 0.4084, 0.2204, 0.2245], ["B", 0.6709, 0.7222, 0.0942], ["O", 0.1495, 0.1839, 0.9026], ["O", 0.2037, 0.1736, 0.2598], ["B", 0.2402, 0.8514, 0.0206], ["B", 0.2484, 0.0639, 0.2929], ["Zr", 0.904, 0.1925, 0.6003], ["Zr", 0.7429, 0.6961, 0.8531], ["O", 0.7858, 0.7074, 0.1398], ["B", 0.7181, 0.1215, 0.9408], ["N", 0.4732, 0.3926, 0.5372], ["O", 0.6066, 0.8188, 0.1294], ["Zr", 0.0666, 0.9304, 0.4478], ["B", 0.8493, 0.607, 0.1748], ["B", 0.9098, 0.657, 0.6612], ["O", 0.634, 0.4352, 0.064], ["B", 0.128, 0.3619, 0.5389], ["O", 0.3089, 0.4366, 0.8884], ["O", 0.2844, 0.5443, 0.4124], ["O", 0.4711, 0.9697, 0.0349], ["O", 0.5355, 0.9756, 0.5861], ["N", 0.9711, 0.0213, 0.5709], ["O", 0.9268, 0.6768, 0.8896], ["N", 0.6333, 0.6429, 0.0053], ["N", 0.1225, 0.9803, 0.7302], ["O", 0.9033, 0.2246, 0.4107], ["N", 0.358, 0.2119, 0.7164], ["N", 0.1739, 0.8281, 0.5656], ["O", 0.2831, 0.5458, 0.0599], ["O", 0.994, 0.7394, 0.6366], ["Zr", 0.0553, 0.261, 0.3037], ["N", 0.6446, 0.0812, 0.8503], ["Zr", 0.4165, 0.3814, 0.7276], ["Zr", 0.963, 0.5073, 0.8741], ["Zr", 0.9855, 0.163, 0.9331], ["O", 0.0581, 0.2753, 0.5814], ["O", 0.4176, 0.0252, 0.8442], ["Zr", 0.6578, 0.3263, 0.5529], ["Zr", 0.6937, 0.3406, 0.8432], ["O", 0.9618, 0.0007, 0.0027], ["O", 0.9198, 0.8736, 0.189], ["O", 0.7295, 0.1559, 0.5461], ["O", 0.2717, 0.9527, 0.9585], ["O", 0.705, 0.8711, 0.4756], ["O", 0.2033, 0.4155, 0.6189], ["O", 0.3114, 0.9643, 0.6457], ["O", 0.5534, 0.5821, 0.3509], ["O", 0.5118, 0.1882, 0.5113], ["B", 0.3897, 0.9834, 0.9515], ["B", 0.9683, 0.8188, 0.2838], ["O", 0.3646, 0.2698, 0.3905], ["N", 0.5829, 0.2856, 0.7145], ["Zr", 0.4352, 0.4187, 0.0284], ["N", 0.1233, 0.3943, 0.4159], ["B", 0.4402, 0.2866, 0.4773], ["O", 0.4385, 0.7558, 0.5379], ["B", 0.6781, 0.5251, 0.9939], ["B", 0.9767, 0.3261, 0.0955], ["Zr", 0.6306, 0.9235, 0.9415], ["B", 0.1868, 0.4939, 0.3716], ["N", 0.9545, 0.2053, 0.128], ["O", 0.3957, 0.2553, 0.0487], ["O", 0.7797, 0.0677, 0.3268], ["O", 0.7932, 0.2157, 0.9296], ["B", 0.2368, 0.5098, 0.952], ["Zr", 0.613, 0.0648, 0.4214], ["O", 0.6019, 0.8147, 0.7947], ["Zr", 0.2531, 0.0964, 0.7974], ["Zr", 0.9475, 0.7895, 0.0277], ["O", 0.9511, 0.1065, 0.7607]]}, "structure_after_r2scan": {"lattice_angstrom": [[11.432, 0.027, 0.069], [0.027, 11.4, -0.001], [0.069, -0.001, 11.395]], "sites_fractional": [["B", 0.8482, 0.451, 0.6542], ["O", 0.1513, 0.6135, 0.6075], ["O", 0.5506, 0.1392, 0.272], ["O", 0.5243, 0.422, 0.869], ["N", 0.82, 0.3354, 0.6945], ["O", 0.3333, 0.7739, 0.2862], ["B", 0.1939, 0.9182, 0.6605], ["B", 0.8832, 0.1137, 0.3651], ["N", 0.7836, 0.8434, 0.9447], ["Zr", 0.8755, 0.047, 0.1502], ["N", 0.7625, 0.5016, 0.895], ["O", 0.3399, 0.0309, 0.2169], ["Zr", 0.6291, 0.4535, 0.2554], ["Zr", 0.3631, 0.9063, 0.4929], ["Zr", 0.4462, 0.878, 0.2017], ["O", 0.4961, 0.9335, 0.3659], ["O", 0.4635, 0.394, 0.205], ["Zr", 0.2083, 0.7062, 0.1762], ["O", 0.0906, 0.802, 0.2934], ["O", 0.9857, 0.0627, 0.3207], ["B", 0.0093, 0.0209, 0.6932], ["B", 0.8087, 0.8462, 0.4376], ["N", 0.9339, 0.5319, 0.6904], ["O", 0.7229, 0.0621, 0.0508], ["B", 0.0413, 0.5194, 0.2005], ["B", 0.7095, 0.5988, 0.6113], ["O", 0.9743, 0.3532, 0.9786], ["N", 0.9764, 0.6156, 0.1502], ["O", 0.7901, 0.5209, 0.2203], ["N", 0.0237, 0.3973, 0.189], ["O", 0.3339, 0.7994, 0.0694], ["N", 0.9107, 0.8169, 0.3938], ["O", 0.1263, 0.5404, 0.9084], ["O", 0.1401, 0.5527, 0.2705], ["Zr", 0.5199, 0.121, 0.7084], ["Zr", 0.6, 0.7966, 0.6188], ["O", 0.7614, 0.4919, 0.5719], ["N", 0.7844, 0.6894, 0.66], ["O", 0.6687, 0.3379, 0.3723], ["B", 0.2341, 0.5299, 0.6259], ["B", 0.1094, 0.7234, 0.6086], ["O", 0.3449, 0.5514, 0.6603], ["Zr", 0.4471, 0.5746, 0.4857], ["N", 0.5895, 0.6168, 0.6065], ["N", 0.226, 0.0017, 0.4012], ["N", 0.1309, 0.8066, 0.0392], ["Zr", 0.4062, 0.2192, 0.222], ["B", 0.675, 0.7227, 0.0935], ["O", 0.1449, 0.1884, 0.8963], ["O", 0.2053, 0.1718, 0.2618], ["B", 0.2398, 0.8583, 0.0191], ["B", 0.2512, 0.062, 0.2957], ["Zr", 0.9024, 0.19, 0.6018], ["Zr", 0.7418, 0.696, 0.8548], ["O", 0.7905, 0.7105, 0.1375], ["B", 0.7203, 0.1258, 0.9449], ["N", 0.4738, 0.3938, 0.5346], ["O", 0.608, 0.8194, 0.1273], ["Zr", 0.0709, 0.9278, 0.4492], ["B", 0.852, 0.6083, 0.1717], ["B", 0.9089, 0.6549, 0.6603], ["O", 0.6328, 0.4279, 0.0574], ["B", 0.1276, 0.3595, 0.5383], ["O", 0.3068, 0.4377, 0.8869], ["O", 0.286, 0.5408, 0.413], ["O", 0.4718, 0.9743, 0.039], ["O", 0.5272, 0.9743, 0.585], ["N", 0.9717, 0.0177, 0.5732], ["O", 0.924, 0.6742, 0.8928], ["N", 0.6361, 0.6387, 0.0109], ["N", 0.1163, 0.9775, 0.7385], ["O", 0.9016, 0.2223, 0.413], ["N", 0.3602, 0.2111, 0.721], ["N", 0.1753, 0.8274, 0.5721], ["O", 0.2787, 0.5491, 0.057], ["O", 0.9927, 0.739, 0.6392], ["Zr", 0.0557, 0.2589, 0.3069], ["N", 0.6457, 0.0907, 0.8538], ["Zr", 0.4137, 0.3827, 0.7261], ["Zr", 0.9613, 0.5052, 0.8724], ["Zr", 0.9824, 0.1643, 0.9318], ["O", 0.0576, 0.2719, 0.5799], ["O", 0.422, 0.026, 0.8467], ["Zr", 0.6579, 0.3261, 0.5488], ["Zr", 0.69, 0.337, 0.8428], ["O", 0.9595, 0.0003, 0.0012], ["O", 0.9249, 0.8743, 0.189], ["O", 0.7266, 0.1534, 0.548], ["O", 0.2713, 0.9656, 0.9643], ["O", 0.7092, 0.8754, 0.4805], ["O", 0.2022, 0.4129, 0.6185], ["O", 0.3061, 0.9653, 0.6571], ["O", 0.5546, 0.5796, 0.3473], ["O", 0.5125, 0.1891, 0.51], ["B", 0.3915, 0.9896, 0.9558], ["B", 0.9724, 0.818, 0.2839], ["O", 0.366, 0.2693, 0.3888], ["N", 0.581, 0.2886, 0.7114], ["Zr", 0.4336, 0.4192, 0.0255], ["N", 0.1237, 0.3936, 0.4159], ["B", 0.4408, 0.2883, 0.4754], ["O", 0.4391, 0.7572, 0.5361], ["B", 0.6799, 0.5215, 0.9923], ["B", 0.9786, 0.3263, 0.0982], ["Zr", 0.6298, 0.9292, 0.9413], ["B", 0.1879, 0.4929, 0.3713], ["N", 0.9552, 0.205, 0.1301], ["O", 0.3938, 0.2552, 0.0453], ["O", 0.781, 0.0656, 0.3276], ["O", 0.7956, 0.2193, 0.9344], ["B", 0.2335, 0.5121, 0.949], ["Zr", 0.6125, 0.0659, 0.4172], ["O", 0.6039, 0.817, 0.7959], ["Zr", 0.2531, 0.0937, 0.801], ["Zr", 0.948, 0.796, 0.0231], ["O", 0.9424, 0.1028, 0.7628]]}, "run_times": ["r²SCAN and HSE06 on the channel's crystal in our DFT code (8 atoms): 8 s on 16 vCPUs (Intel Xeon).", "melt, quench and vibrations of the glass with PET-MAD, 6 runs (116 atoms): 2,058 to 3,428 s each on 4 vCPUs (AMD EPYC).", "r²SCAN relaxation of the glass in our DFT code, 6 runs (116 atoms): 168 to 558 s each on 16 vCPUs (AMD EPYC, Intel Xeon).", "levels of the glass in our DFT code, once with HSE06 and twice with dielectric-dependent PBE0, 6 runs (116 atoms): 211 to 579 s each on 16 vCPUs (AMD EPYC, Intel Xeon).", "melt and quench of the insulator on the channel with PET-MAD, 10 runs (289 atoms): 886 to 1,670 s each on 16 vCPUs (AMD EPYC, Intel Xeon).", "r²SCAN relaxation of the stack in our DFT code, 10 runs (385 atoms): 208 to 680 s each on 16 vCPUs (AMD EPYC, Intel Xeon)."]}